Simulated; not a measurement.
{"formula": "CaYO2(O2)", "space_group": "Cm", "property": "dielectric response", "method": {"name": "r²SCAN finite displacements for the vibrations and the Born charges, by forces and Berry phases, and HSE06 perturbation theory for the electronic permittivity, at 0 K, in its magnetic order", "program": "dft", "known_error": "In our tests of this method on magnetic insulators in which HSE06 gave a value, most of them with a U, the electronic permittivity was typically 5% from the measured one (12 crystals, whose mean errors reached 10%), and the static one typically 7% (15, many measured at room temperature, whose mean errors reached 21%)."}, "notes": ["Perturbation theory here doesn't take r²SCAN with spin, so the electronic permittivity is HSE06's, on the same structure.", "The indices and the reflectance, at normal incidence, hold well below the gap and above the vibrations, and the polarisability is by Clausius and Mossotti's relation. A single permittivity is a mean over directions, and the single index and the reflectance follow from the mean electronic permittivity. The principal indices are listed lowest first, and the birefringence is their spread.", "Tensors have x along a and y in the plane of a and b, and a Born tensor is that of the atom at its site's listed position, with a row for each direction of the field. An element's sites are numbered in the structure's order.", "The listed frequencies are harmonic, at Γ and transverse, with each degenerate set given once. Stability away from Γ wasn't calculated.", "The static permittivity is for a cell that keeps its shape, so it leaves out any part from a piezoelectric strain.", "The remaining notes are on the crystal's structure and ground state.", "Where the moments lie on non-metals, the gap in r²SCAN can be far narrower than a hybrid functional's.", "r²SCAN can choose the wrong magnetic order, or give one to a crystal that really has none."], "caution": "Some of these results are doubtful; see the notes after them.", "values": {"static_permittivity": 9.04, "electronic_permittivity": 3.2, "ionic_permittivity": 5.84, "refractive_index": 1.79, "principal_refractive_indices": [1.723, 1.74, 1.902], "birefringence": 0.179, "reflectance_below_the_gap": 0.08, "electronic_polarisability_Å3_per_formula_unit": 8.44, "static_permittivity_tensor": [[9.39, 0, -1.25], [0, 9.45, 0], [-1.25, 0, 8.3]], "electronic_permittivity_tensor": [[3.57, 0, -0.18], [0, 3.03, 0], [-0.18, 0, 3.02]], "born_charges_e": [{"site": "Ca", "mean": 2.34, "tensor": [[2.39, 0, -0.07], [0, 2.3, 0], [-0.02, 0, 2.35]]}, {"site": "Y", "mean": 3.4, "tensor": [[3.68, 0, -0.16], [0, 3.49, 0], [0.07, 0, 3.03]]}, {"site": "O1", "mean": -2.19, "tensor": [[-2.67, 0, 0.01], [0, -2.53, 0], [0.03, 0, -1.38]]}, {"site": "O2", "mean": -2.14, "tensor": [[-2.02, 0, 0.08], [0, -2.02, 0], [0.04, 0, -2.38]]}, {"site": "O3", "mean": -0.65, "tensor": [[-0.59, 0, -0.03], [0, -0.52, 0], [0.16, 0, -0.85]]}, {"site": "O4", "mean": -0.76, "tensor": [[-0.79, 0, 0.18], [0, -0.72, 0], [-0.29, 0, -0.78]]}], "infrared_active_frequencies_cm-1": [129, 133, 152, 152, 162, 234, 252, 292, 374, 390, 407, 448, 469, 501, 1198], "permittivity_that_each_adds": [0.47, 0.63, 1.14, 0.03, 0.06, 1.05, 0.03, 0.01, 0.1, 0.65, 0.64, 0.36, 0.35, 0.31, 0.0], "other_optical_frequencies_cm-1": [], "highest_polar_longitudinal_frequency_cm-1": 1199}, "structure": {"cell": {"a": 6.779, "b": 3.711, "c": 6.678, "beta": 96.44}, "sites": [["Ca", "2a", 0, 0, 0], ["Y", "2a", 0.3694, 0, 0.4048], ["O", "2a", 0.0413, 0, 0.3717], ["O", "2a", 0.3343, 0, 0.0804], ["O", "2a", 0.598, 0, 0.7319], ["O", "2a", 0.7768, 0, 0.6678]], "relaxed_in": "r²SCAN", "starting_structure": "a calculated one from the Alexandria database"}, "ground_state": {"method": "r²SCAN", "program": "dft", "energy_above_hull_meV_per_atom": 104, "magnetic_order": "antiferromagnetic"}, "notes_on_the_results": {"notes": ["Of the 5.84 that the ions add to the mean permittivity, 1.14 comes from the vibration at 152 cm⁻¹ (kinetic energy 81% O and 15% Ca), 1.05 from that at 234 cm⁻¹ (56% O and 42% Ca) and 0.65 from that at 390 cm⁻¹ (79% O and 20% Ca). The lowest vibration that adds 0.1 or more is at 129 cm⁻¹ (89% O), and adds 0.47. The polar vibrations' mean frequency, weighted by what each adds and taken over inverse squares, is 197 cm⁻¹.", "The lowest optical vibration's kinetic energy is 89% O, and the highest one's 100% O.", "Where the gap without exact exchange is narrow or closed, as it is here, HSE06's electronic permittivity can be far off.", "A comparison in PBEsol, on the crystal relaxed again, gave no result. In PBEsol the crystal has no gap, so it screens a steady field completely. That relaxation, and any run in PBEsol with phonons or Berry phases, count in this record's times, but not in its values."]}, "run_times": {"this_property": ["r²SCAN finite-difference Γ-point phonons with their ground state (12 atoms, 252 k-points, spin-polarised): 2.1 min on one H100 GPU.", "r²SCAN single point with Berry-phase polarisation, 15 runs (12 atoms, 360 k-points, spin-polarised): 21 s to 3.8 min each on 4 vCPUs, summing to 24 min.", "r²SCAN single point with Berry-phase polarisation, 10 runs (12 atoms, 360 k-points, spin-polarised): 12 to 93 s each on 16 vCPUs, summing to 5.7 min.", "HSE06 single point (12 atoms, 48 k-points, spin-polarised): 17 s on 16 vCPUs (AMD EPYC).", "HSE06 DFPT permittivity and Born charges with their ground state (12 atoms, 48 k-points, further k-points of its own for the field's response, spin-polarised): 2.0 min on 32 vCPUs (AMD EPYC).", "PBEsol single point (12 atoms, 54 k-points, spin-polarised): 12 s on 4 vCPUs (AMD EPYC).", "PBEsol single point (12 atoms, 576 k-points, spin-polarised): 23 s on 16 vCPUs (AMD EPYC).", "PBEsol relaxation (12 atoms, 252 k-points, spin-polarised, 8 steps): 53 s on 16 vCPUs (AMD EPYC).", "PBEsol single point with band energies (12 atoms, 576 k-points, bands at 364 k-points, spin-polarised): 44 s on 16 vCPUs (AMD EPYC).", "Together these used 4.8 vCPU-hours and 2.1 min of an H100."]}}